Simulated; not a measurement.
{"formula": "Co3Ni", "space_group": "P-6m2", "property": "magnetocrystalline anisotropy and orbital moments", "method": {"name": "r²SCAN with spin–orbit coupling, in the projected form, by second variation, summed by tetrahedra", "program": "dft", "known_error": "On 20 ferromagnetic metals in our tests, given their measured structures and orders, it had the measured easy direction for 16 and the anisotropy constant within a factor of two for 10, but another order can reverse its sign. r²SCAN has no unique form for spins that can tilt. On 60 random magnets with small cells, in the DFT code but with smearing, older PAW data and coarser k-meshes, the spin–orbit part in its multicollinear form, which we trust less, differed from the projected form's by a median of 21%, and had the other sign for 6. In the projected form, second variation came within 10% of self-consistent runs for 56 of the 58 of those that had both."}, "notes": ["The anisotropy field is 2K/M, the magnetic hardness is √(K/μ₀M²), and the bound on the energy product is for a coercivity as large as that field.", "The anisotropy is for 0 K, and includes the dipolar energy. We haven't tested the orbital moments against measurements.", "An element's sites are numbered as they come in the structure.", "The remaining notes are on the crystal's structure and ground state.", "r²SCAN puts the magnetic metals Cr, Fe and Co too low in energy beside many of their compounds, so one that has been made can seem unstable, most of all where that element is among its competing phases.", "r²SCAN can give a metal moments that are too large, or that the real one lacks, and can choose the wrong order."], "caution": "The crystal's structure or ground state is in some doubt; see the notes after the results.", "values": {"anisotropy_constant_MJ_per_m3": 0.26, "anisotropy_energy_meV_per_magnetic_atom": 0.017, "easy_axis": "c", "direction_is_clear_of_the_k_point_error": true, "anisotropy_field_T": 0.38, "magnetic_hardness_parameter": 0.34, "bound_on_the_energy_product_kJ_per_m3": 393, "spin_magnetisation_T": 1.67, "orbital_moments_μB": {"spins along c": {"Co1": 0.083, "Co2": 0.078, "Ni": 0.046}, "spins along a": {"Co1": 0.08, "Co2": 0.079, "Ni": 0.045}}}, "structure": {"cell": {"a": 2.467, "c": 8.058}, "sites": [["Co", "1a", 0, 0, 0], ["Co", "2h", "1/3", "2/3", 0.2492], ["Ni", "1b", 0, 0, 0.5]], "relaxed_in": "r²SCAN", "starting_structure": "a calculated one from the Alexandria database"}, "ground_state": {"method": "r²SCAN", "program": "dft", "energy_above_hull_meV_per_atom": 26, "magnetic_order": "ferromagnetic"}, "notes_on_the_results": {"notes": ["Spin–orbit coupling is added to the collinear state by second variation. In r²SCAN the spin moments within atomic spheres are Co1 1.91, Co2 1.93, Ni 0.80 μB. The magnetic atoms are taken to be those of Co1, Co2 and Ni.", "The easy axis is c. Spins at right angles to it, along a, cost 0.0169 meV per magnetic atom more, so K = 0.255 MJ/m³, to within about 0.089 from the k-points and how they are summed.", "In meV per magnetic atom, the energy along a less that along c is made of +0.0262 from spin–orbit coupling in second variation with smearing, −0.0032 from removing the smearing and −0.0061 from the dipolar fields between the atoms (without a sample's shape). Half the change in each element's spin–orbit energy is Co +0.0178, Ni +0.0085. That splits what two elements cause together equally between them, and would add up to the first part if second order were exact.", "Orbital moments are means over a site's atoms, projected on orthogonalised (Löwdin) atomic orbitals, in second variation, and positive where parallel to the atom's spin.", "The dipolar part is summed over the spin density of the run without spin–orbit coupling. It leaves out each atom's field on itself, taking an atom to be all the points that lie nearest to it. With touching spheres as the atoms, it would be −0.0060 meV per magnetic atom, in place of −0.0061.", "In its projected form, r²SCAN sees the spin density only along the direction that is being tested, so a tilt of the spins away from that direction has no exchange field.", "The finest k-mesh has 30,375 points. The directions' energies are summed on it by tetrahedra, which have no smearing but converge more slowly with the k-mesh. The density, the spin and orbital moments and the elements' shares have a Gaussian smearing of 0.1 eV. The PAW data and the cutoff, of 561 eV, are the defaults of the DFT code.", "The remaining notes are on the crystal's structure and ground state.", "The crystal lies 26 meV per atom above another structure of this formula, one from the Materials Project in space group P6_3/mmc."]}, "run_times": {"this_property": ["r²SCAN single point (4 atoms, 1,125 k-points, spin-polarised): 53 s on 4 vCPUs (Intel Xeon).", "NumPy and SciPy, dipolar sum over the spin density: 4 s on 4 vCPUs (Intel Xeon).", "r²SCAN single point with force-theorem magnetic anisotropy, continued from the converged state, 2 runs (4 atoms, 1,125 k-points, spin-polarised): 6.7 min (9,000-point k-mesh for the non-self-consistent bands) and 12 min (30,375-point k-mesh for the non-self-consistent bands) on 4 vCPUs (Intel Xeon).", "Together these used 78 vCPU-minutes."]}}